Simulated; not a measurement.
{"material": "amorphous Si₂₁Se₇₉", "nominal_atomic_percent": {"Se": 79.0, "Si": 21.0}, "how_its_cells_were_made": "A learned potential (a NEP) cooled 6 melts of about 100 atoms (starting temperature 1200 K) at 0.7 K/ps, under 0.3 GPa, and another, PET-MAD, annealed them. VASP, in r²SCAN+rVV10 without spin, then relaxed each glass's atoms and volume at 0 K. The melts were cooled under a load, which was chosen to bring six trial glasses near their measured densities. So fast a quench leaves more disorder than a real glass has, and the composition may really crystallise or unmix.", "cells": 6, "density": {"method": "The volume that VASP's r²SCAN+rVV10 gave after the learned potential's quench.", "known_error": "It was about 4% under the measured density in 32 chalcogenide glasses and films.", "g_per_cm3": 3.67}, "thermal_conductivity": {"method": "Calculated by the harmonic theory of Allen and Feldman, in r²SCAN+rVV10 without spin, by our plane-wave PAW DFT code. That relaxed each cell's atoms again at its volume, to 0.003 eV/Å, and found its force constants by perturbation theory, at 300 eV and Γ. They were interpolated to 4×4×4 wavevectors, with the long-ranged forces of the Born charges. A mode's diffusivity sums its couplings to the others by the heat flux, and we gave that sum's delta function a Gaussian's standard deviation of 0.42 to 0.43 meV, which is four spacings of the lower half of the modes. The modes have Bose–Einstein statistics, and the structure is frozen at every temperature. Anharmonicity, the long free paths of sound waves, any electrons' heat and a film's interfaces are left out.", "known_error": "It usually reads low, and it failed its check on changes. For about 35 chalcogenide glasses and films at room temperature, it gave a median of about 0.75 of the measured value, and 0.6 to 1.15 for eight in ten. Most bulk selenides read about 0.7, as did Ge₂Sb₂Te₅, the best-measured film, while one laboratory's films and two Te-rich glasses mostly read high. It followed the changes among bulk Ge–Ga–Se glasses, but among like tellurides it did worse than assuming none. Other temperatures are unchecked, and many such glasses soften or crystallise below 600 K.", "numerical_tests": "In tests on about ten chalcogenide cells, another k-point moved the value at 300 K by up to 4%, and the recommended 500 eV by about 1% at most. Leaving out the Born charges' forces lowered it by 2 to 6%. VASP's force constants, with our own sum, gave 7% more in one cell. Twice the atoms moved GeSe₂'s by −1 ± 3%.", "cautions": ["Some of these results are doubtful; see the notes after them."], "at_300_k_w_per_m_k": 0.136, "its_standard_error_over_the_cells": 0.003, "by_cell_at_300_k_w_per_m_k": {"1": 0.135, "2": 0.141, "3": 0.134, "4": 0.138, "5": 0.123, "6": 0.147}, "thermal_diffusivity_at_300_k_mm2_per_s": 0.111, "by_temperature_w_per_m_k": {"100 K": 0.117, "150 K": 0.126, "200 K": 0.131, "250 K": 0.134, "300 K": 0.136, "400 K": 0.138, "500 K": 0.14, "600 K": 0.14}, "notes_on_the_results": {"cautions": ["In cell 4, some interpolated modes away from Γ are imaginary, and are left out."]}}, "minimum_thermal_conductivity": {"method": "Cahill and Pohl's formula, for comparison, with the speeds of sound from Voigt's averages of VASP's r²SCAN+rVV10 elastic constants. For those a learned potential proposed how the ions follow a strain.", "known_error": "It reads high. For about 35 chalcogenides, the value at 300 K was a median 1.3 times the measured one, and 1.1 to 2.1 for eight in ten. Such cells' Young's moduli average about 14% under the measured ones, so the speeds are probably a little low.", "longitudinal_and_transverse_speeds_km_per_s": [2.01, 1.05], "at_300_k_w_per_m_k": 0.23, "at_high_temperature_w_per_m_k": 0.23}, "thermodynamics": {"method": "Our harmonic sums over the same r²SCAN+rVV10 modes of our DFT code, at constant volume.", "known_error": "They weren't checked against measurements. They leave out anharmonicity, expansion, the glass transition and the configurational entropy.", "heat_capacity_j_per_g_k": {"100 K": 0.226, "150 K": 0.274, "200 K": 0.303, "250 K": 0.321, "300 K": 0.333, "400 K": 0.346, "500 K": 0.352, "600 K": 0.356}, "vibrational_entropy_at_300_k_j_per_k_and_mole_of_atoms": 38.5, "zero_point_energy_mev_per_atom": 34.2}, "vibrations": {"method": "Our sums over the same harmonic r²SCAN+rVV10 modes and Allen–Feldman diffusivities of our DFT code, with the cells pooled. A participation ratio is 1 where all atoms share a mode's energy equally.", "known_error": "They weren't checked against measurements. In four cells of various glasses, VASP's wavenumbers agreed within about 5 cm⁻¹ (root mean square). So small a cell describes the lowest band poorly, and overstates a localised mode's participation ratio.", "columns": ["per cent of the modes", "their mean diffusivity in mm²/s", "per cent of the conductivity at 300 K", "their mean participation ratio at Γ", "per cent of the infrared intensity at Γ, by the Born charges of every cell"], "by_wavenumber_per_cm": {"0 to 50": [17.0, 0.275, 45.9, 0.41, 0.3], "50 to 100": [20.9, 0.147, 30.0, 0.38, 1.1], "100 to 150": [18.1, 0.073, 12.7, 0.32, 1.6], "150 to 200": [3.8, 0.024, 0.8, 0.15, 0.5], "200 to 250": [11.9, 0.013, 1.4, 0.1, 3.3], "250 to 300": [7.3, 0.006, 0.4, 0.06, 2.0], "300 to 350": [1.8, 0.006, 0.1, 0.04, 2.4], "350 to 400": [5.5, 0.079, 3.2, 0.08, 50.4], "400 to 450": [6.5, 0.078, 3.6, 0.1, 27.2], "450 to 500": [6.7, 0.041, 1.8, 0.1, 11.3], "500 to 550": [0.4, 0.008, 0.0, 0.04, 0.2]}}, "dielectric_response": {"method": "Perturbation theory in r²SCAN+rVV10 by our DFT code, on one shifted k-point, with the ions' part from the harmonic modes at Γ. One soft mode can dominate that part in a cell, so these are medians over every cell.", "known_error": "These weren't checked against measurements, and defect levels in a quenched cell's gap can inflate them. In 99 chalcogenide cells the electronic constant was a median 6% above that of a method in VASP, and the static one 9%.", "electronic_dielectric_constant": 5.41, "static_dielectric_constant": 6.82, "mean_born_charges_e": {"Se": -0.59, "Si": 2.22}}, "run_times": ["r²SCAN+rVV10 relaxation, perturbation theory with a field and Allen–Feldman sums in our DFT code, 6 runs (100 atoms): 892 to 1,091 s each on 16 vCPUs (AMD EPYC)."]}